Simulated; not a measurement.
{"formula": "MgZnPtO4", "space_group": "Imma", "property": "elastic stiffness", "method": {"name": "r²SCAN, from the stresses under strains of about 1% with the atoms relaxed, at 0 K", "program": "dft", "known_error": "In our tests of r²SCAN on semiconductors and insulators without moments, the bulk modulus was typically 6% from the measured one (167 crystals), and the shear modulus 4%, mostly too high (57)."}, "notes": ["The constants are the independent ones, in Voigt's notation, with x along a and y in the plane of a and b.", "The first three moduli are a polycrystal's, as Hill's means of Reuss's and Voigt's bounds, and they give the sound speeds and the Debye temperature. The hydrostatic bulk modulus is a single crystal's, in the limit of zero pressure. The minimum conductivity is Cahill's estimate of what vibrations alone would carry in the same solid fully disordered, at high temperature, and isn't the crystal's.", "An elastically stable crystal can still have unstable vibrations.", "The values leave out spin–orbit coupling.", "The remaining notes are on the crystal's structure and ground state.", "The gap of an oxide of Zn, Cd, In or tetravalent Sn in r²SCAN is often half the real one."], "structure": {"cell": {"a": 5.913, "b": 6.125, "c": 8.488}, "sites": [["Mg", "4c", 0.25, 0.25, 0.25], ["Zn", "4e", 0, 0.25, 0.6479], ["Pt", "4a", 0, 0, 0], ["O", "8h", 0, 0.0215, 0.2384], ["O", "8i", 0.2263, 0.25, 0.0025]], "relaxed_in": "r²SCAN", "starting_structure": "a calculated one from the Alexandria database"}, "values": {"bulk_modulus_GPa": 162, "shear_modulus_GPa": 65.4, "young_modulus_GPa": 173, "poisson_ratio": 0.32, "elastically_stable": true, "elastic_constants_GPa": {"C11": 233, "C12": 95.7, "C13": 119, "C22": 339, "C23": 134, "C33": 215, "C44": 77.2, "C55": 62.4, "C66": 52.4}, "density_g_per_cm3": 7.53, "hydrostatic_bulk_modulus_GPa": 160, "bulk_modulus_bounds_GPa": [160, 165], "shear_modulus_bounds_GPa": [63.1, 67.6], "universal_anisotropy_index": 0.39, "bulk_over_shear_modulus": 2.49, "young_moduli_along_x_y_z_GPa": [165, 253, 130], "linear_compressibilities_along_x_y_z_per_TPa": [2.51, 1.27, 2.47], "longitudinal_sound_speed_km_per_s": 5.76, "transverse_sound_speed_km_per_s": 2.95, "mean_sound_speed_km_per_s": 3.3, "debye_temperature_K": 442, "minimum_lattice_thermal_conductivity_W_per_m_K": 1.3}, "ground_state": {"method": "r²SCAN", "program": "dft", "energy_above_hull_meV_per_atom": 0, "magnetic_order": "none"}, "run_times": {"this_property": ["r²SCAN relaxation in a fixed cell for the elastic constants, 7 runs (14 atoms, 5×5×5 k-mesh): from 7 s to 14 s (both of those: 4 steps) on 16 vCPUs, summing to 68 s."]}}